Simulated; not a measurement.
{"material": "amorphous Si₆₅Ca₂₄Al₁₁ oxynitride with 37% N", "nominal_atomic_percent": {"Al": 4.51, "Ca": 9.84, "N": 21.83, "O": 37.17, "Si": 26.65}, "how_its_cells_were_made": "The learned potential PET-MAD-S 1.6 cooled 6 melts of about 100 atoms (starting temperature 3800 to 4300 K) at 84 to 94 K/ps, with its pressure corrected to DFT's, to 45% of their starting temperature, and then to 300 K in a few ps. VASP, in r²SCAN+rVV10 without spin, then relaxed each glass's atoms and volume at 0 K. Springs kept the hot anions from pairing. So fast a quench leaves more disorder than a real glass has, and the composition may really crystallise or unmix.", "cells": 6, "density": {"method": "The volume that VASP's r²SCAN+rVV10 gave after the learned potential's quench.", "known_error": "It was 4% from the measured density (root mean square) in 45 oxide glasses and dense films.", "g_per_cm3": 2.87}, "thermal_conductivity": {"method": "Calculated by the harmonic theory of Allen and Feldman, in r²SCAN+rVV10 without spin, by our plane-wave PAW DFT code. That relaxed each cell's atoms again at its volume, to 0.003 eV/Å, and found its force constants by perturbation theory, at 500 eV and Γ. They were interpolated to 4×4×4 wavevectors, with the long-ranged forces of the Born charges. A mode's diffusivity sums its couplings to the others by the heat flux, and we gave that sum's delta function a Gaussian's standard deviation of 1.4 to 1.5 meV, which is four spacings of the lower half of the modes. The modes have Bose–Einstein statistics, and the structure is frozen at every temperature. Anharmonicity, the long free paths of sound waves, any electrons' heat and a film's interfaces are left out.", "known_error": "It usually reads low, and it failed its check on films. For about 55 bulk oxide glasses at room temperature, it gave a median 0.8 of the measured value, and 0.65 to 1.1 for eight in ten. About a quarter of those were measured as diffusivities, which we multiplied by our own heat capacities. For 19 oxide and nitride films the median was 0.8 too, but that range was 0.5 to 1.6, and it predicted the changes between one laboratory's films no better than assuming none. In–Zn and In–Ga–Zn oxides read 0.45 to 0.75, and no oxide of Hf or Zr could be checked. Other temperatures are nearly unchecked, and the cold values can be much lower still, as Si₃N₄'s was at 100 K.", "numerical_tests": "In tests on three to fourteen oxide cells each, other k-points, a higher cutoff or HSE06 moved the value at 300 K by under 2%. Twice the atoms moved Al₂O₃'s by 2%, and SiO₂'s by −1 ± 8%. VASP's force constants, with our own sum, agreed within 3% in two cells.", "at_300_k_w_per_m_k": 0.999, "its_standard_error_over_the_cells": 0.02, "by_cell_at_300_k_w_per_m_k": {"1": 0.955, "2": 1.07, "3": 0.941, "4": 0.999, "5": 0.966, "6": 1.07}, "thermal_diffusivity_at_300_k_mm2_per_s": 0.484, "by_temperature_w_per_m_k": {"100 K": 0.451, "150 K": 0.662, "200 K": 0.812, "250 K": 0.92, "300 K": 0.999, "400 K": 1.11, "500 K": 1.17, "600 K": 1.21}}, "minimum_thermal_conductivity": {"method": "Cahill and Pohl's formula, for comparison, with the speeds of sound from Voigt's averages of VASP's r²SCAN+rVV10 elastic constants. For those a learned potential proposed how the ions follow a strain.", "known_error": "For about 75 oxides and nitrides, the value at 300 K was a median 1.0 times the measured one, and 0.7 to 1.6 for eight in ten. Such cells' Young's moduli average about a fifth under the measured ones, so the speeds are probably a tenth low.", "longitudinal_and_transverse_speeds_km_per_s": [7.29, 4.14], "at_300_k_w_per_m_k": 1.3, "at_high_temperature_w_per_m_k": 1.6}, "thermodynamics": {"method": "Our harmonic sums over the same r²SCAN+rVV10 modes of our DFT code, at constant volume.", "known_error": "They weren't checked against measurements. They leave out anharmonicity, expansion, the glass transition and the configurational entropy.", "heat_capacity_j_per_g_k": {"100 K": 0.24, "150 K": 0.394, "200 K": 0.523, "250 K": 0.63, "300 K": 0.718, "400 K": 0.847, "500 K": 0.931, "600 K": 0.986}, "vibrational_entropy_at_300_k_j_per_k_and_mole_of_atoms": 14.0, "zero_point_energy_mev_per_atom": 96.5}, "vibrations": {"method": "Our sums over the same harmonic r²SCAN+rVV10 modes and Allen–Feldman diffusivities of our DFT code, with the cells pooled. A participation ratio is 1 where all atoms share a mode's energy equally.", "known_error": "They weren't checked against measurements. In four cells of various glasses, VASP's wavenumbers agreed within about 5 cm⁻¹ (root mean square). So small a cell describes the lowest band poorly, and overstates a localised mode's participation ratio.", "columns": ["per cent of the modes", "their mean diffusivity in mm²/s", "per cent of the conductivity at 300 K", "their mean participation ratio at Γ", "per cent of the infrared intensity at Γ, by the Born charges of every cell"], "by_wavenumber_per_cm": {"0 to 100": [3.7, 1.001, 12.1, 0.23, 0.4], "100 to 200": [13.1, 0.646, 26.8, 0.33, 2.6], "200 to 300": [13.9, 0.558, 22.9, 0.44, 3.7], "300 to 400": [13.3, 0.468, 16.4, 0.47, 5.2], "400 to 500": [11.8, 0.387, 10.4, 0.45, 8.8], "500 to 600": [7.8, 0.283, 4.3, 0.38, 5.8], "600 to 700": [6.7, 0.238, 2.5, 0.3, 6.5], "700 to 800": [6.6, 0.174, 1.5, 0.24, 9.5], "800 to 900": [6.6, 0.164, 1.0, 0.18, 18.7], "900 to 1000": [7.1, 0.198, 1.0, 0.18, 19.6], "1000 to 1100": [5.7, 0.232, 0.7, 0.13, 11.5], "1100 to 1200": [3.0, 0.17, 0.2, 0.06, 5.6], "1200 to 1300": [0.7, 0.091, 0.0, 0.03, 1.8], "1300 to 1400": [0.1, 0.021, 0.0, 0.02, 0.2]}}, "dielectric_response": {"method": "Perturbation theory in r²SCAN+rVV10 by our DFT code, on a shifted 2×2×2 mesh, with the ions' part from the harmonic modes at Γ. One soft mode can dominate that part in a cell, so these are medians over every cell.", "known_error": "These weren't themselves checked against measurements. In 356 oxide cells both constants were a median 2% above those of a method in VASP, whose static constant erred by about 25% against measured oxides. That one was 1.6 to 1.8 times too high for five of nine films with much La or Zr, and only 0.4 to 0.6 of the four highest measured constants, those of Nb₂O₅, SrTa₂O₆, LaLuO₃ and a bismuth borate.", "electronic_dielectric_constant": 3.1, "static_dielectric_constant": 8.46, "mean_born_charges_e": {"Al": 2.78, "Ca": 2.42, "N": -2.22, "O": -1.91, "Si": 3.13}}, "run_times": ["r²SCAN+rVV10 relaxation, perturbation theory with a field and Allen–Feldman sums in our DFT code, 6 runs (97 to 105 atoms): 304 to 423 s each on 16 vCPUs (AMD EPYC)."]}